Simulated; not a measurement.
{"formula": "TlAuPSe2S", "space_group": "C2/m", "property": "Bader charges", "method": {"name": "r²SCAN+rVV10, with Bader's analysis of the density", "program": "our DFT code", "known_error": "In our tests on over 100 crystals, our DFT code's and VASP's mean charges of an element differed by 0.01 e in the median, and by about 0.3 e at most, in perchlorates, where our DFT code's match a calculation with all the electrons."}, "notes": ["A Bader charge is not an oxidation state: in a salt it's usually smaller, and in an alloy it also counts how the atoms share the space.", "Our own script averages the atoms' charges, and gives any maximum of the density on a bond between two like atoms of a non-metal or metalloid to those atoms.", "The values leave out spin–orbit coupling.", "The remaining notes are on the crystal's structure and ground state.", "The gap in r²SCAN+rVV10 is typically 20 to 30% too narrow, by our tests."], "values": {"mean_charges_e": {"Tl": 0.65, "Au": -0.01, "P": 0.8, "Se": -0.29, "S": -0.85}, "mean_basin_volumes_Å3": {"Tl": 29.2, "Au": 25.5, "P": 13.1, "Se": 27.9, "S": 28.2}}, "structure": {"cell": {"a": 12.059, "b": 7.128, "c": 8.331, "beta": 121.92}, "sites": [["Tl", "4i", 0.2181, 0, 0.7811], ["Au", "4g", 0, 0.2623, 0], ["P", "4i", 0.4645, 0, 0.3448], ["Se", "8j", 0.0614, 0.2421, 0.3275], ["S", "4i", 0.2704, 0, 0.1909]], "relaxed_in": "r²SCAN+rVV10", "starting_structure": "a calculated one from the Open Quantum Materials Database"}, "ground_state": {"method": "r²SCAN+rVV10", "program": "our DFT code", "energy_above_hull_meV_per_atom": 3, "magnetic_order": "none"}, "run_times": {"this_property": ["Our DFT code, r²SCAN+rVV10 single point with Bader charges (12 atoms, 120 k-points): 19 s on 16 vCPUs (Intel Xeon)."]}}